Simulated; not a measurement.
{"formula": "Fe5Zn4", "space_group": "I4/mmm", "property": "magnetocrystalline anisotropy and orbital moments", "method": {"name": "r²SCAN with spin–orbit coupling, in the projected form, by second variation, summed by tetrahedra, without the spins' canting", "program": "dft", "known_error": "On 20 ferromagnetic metals in our tests, given their measured structures and orders, it had the measured easy direction for 16 and the anisotropy constant within a factor of two for 10, but another order can reverse its sign. r²SCAN has no unique form for spins that can tilt. On 60 random magnets with small cells, in the DFT code but with smearing, older PAW data and coarser k-meshes, the spin–orbit part in its multicollinear form, which we trust less, differed from the projected form's by a median of 21%, and had the other sign for 6."}, "notes": ["The anisotropy field is 2K/M, the magnetic hardness is √(K/μ₀M²), and the bound on the energy product is for a coercivity as large as that field.", "The anisotropy is for 0 K, and includes the dipolar energy. We haven't tested the orbital moments against measurements.", "An element's sites are numbered as they come in the structure.", "The remaining notes are on the crystal's structure and ground state.", "r²SCAN puts the magnetic metals Cr, Fe and Co too low in energy beside many of their compounds, so one that has been made can seem unstable, most of all where that element is among its competing phases.", "r²SCAN can give a metal moments that are too large, or that the real one lacks, and can choose the wrong order."], "structure": {"cell": {"a": 7.882, "c": 3.624}, "sites": [["Fe", "2a", 0, 0, 0], ["Fe", "8h", 0.3343, 0.3343, 0], ["Zn", "8i", 0.328, 0, 0]], "relaxed_in": "r²SCAN", "starting_structure": "a calculated one from the Alexandria database"}, "values": {"anisotropy_constant_MJ_per_m3": 0.39, "anisotropy_energy_meV_per_magnetic_atom": 0.055, "easy_axis": "c", "direction_is_clear_of_the_k_point_error": true, "anisotropy_field_T": 0.73, "magnetic_hardness_parameter": 0.52, "bound_on_the_energy_product_kJ_per_m3": 363, "spin_magnetisation_T": 1.35, "orbital_moments_μB": {"spins along c": {"Fe1": 0.054, "Fe2": 0.059}, "spins along a": {"Fe1": 0.051, "Fe2": 0.053}}}, "ground_state": {"method": "r²SCAN", "program": "dft", "energy_above_hull_meV_per_atom": 34, "magnetic_order": "ferromagnetic"}, "notes_on_the_results": {"notes": ["Spin–orbit coupling is added to the collinear state by second variation. In r²SCAN the spin moments within atomic spheres are Fe1 2.81, Fe2 2.77, Zn −0.06 μB.", "The easy axis is c. Spins at right angles to it, along a, cost 0.055 meV per magnetic atom more, so K = 0.391 MJ/m³, to within about 0.018 from the k-points and how they are summed.", "In meV per magnetic atom, the energy along a less that along c is made of +0.0386 from spin–orbit coupling in second variation with smearing, −0.0052 from removing the smearing and +0.0215 from the dipolar fields between the atoms (without a sample's shape). Half the change in each element's spin–orbit energy is Fe +0.0460, Zn −0.0053. That splits what two elements cause together equally between them, and would add up to the first part if second order were exact.", "Orbital moments are means over a site's atoms, projected on orthogonalised (Löwdin) atomic orbitals, in second variation, and positive where parallel to the atom's spin.", "The dipolar part is summed over the spin density of the run without spin–orbit coupling. It leaves out each atom's field on itself, taking an atom to be all the points that lie nearest to it.", "In its projected form, r²SCAN sees the spin density only along the direction that is being tested, so a tilt of the spins away from that direction has no exchange field. Symmetry lets the spins cant when they lie along some of these directions. The projected form leaves out the energy of that canting, which can exceed the whole anisotropy, and reverse its sign.", "The finest k-mesh has 2,880 points. The directions' energies are summed on it by tetrahedra, which have no smearing but converge more slowly with the k-mesh. The density, the spin and orbital moments and the elements' shares have a Gaussian smearing of 0.1 eV. The PAW data and the cutoff, of 561 eV, are the defaults of the DFT code."]}, "run_times": {"this_property": ["r²SCAN single point (9 atoms, 360 k-points, spin-polarised): 16 s on 4 vCPUs (Intel Xeon).", "NumPy and SciPy, dipolar sum over the spin density: 4 s on 4 vCPUs (Intel Xeon).", "r²SCAN single point with force-theorem magnetic anisotropy, continued from the converged state (9 atoms, 360 k-points, 2,880-point k-mesh for the non-self-consistent bands, spin-polarised): 2.5 min on 4 vCPUs (Intel Xeon).", "Together these used 11 vCPU-minutes."]}}